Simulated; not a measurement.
{"property": "core-level binding energies and their shifts (XPS)", "surface": "hydroxylated monoclinic ZrO₂(001), with 7.5 bridging OH per nm²", "species": "The face's own top atoms, with nothing added.", "structure_from": "r²SCAN+rVV10 in our DFT code relaxed it.", "series": ["Core levels of monoclinic ZrO₂(001), changing how the surface is ended"], "slab": "The slab was cut from the bulk crystal, with 4 trilayers, of which the lowest is held. Water was split on it, at places that were sought with the learned potential PET-MAD and ranked in r²SCAN+rVV10. Its back has the same ending, which is held too. Here its cell has 16 H, 72 O and 32 Zr in all, on 1.07 nm².", "definition": "A binding energy is the energy that takes one electron out of that atom's core shell, with the other electrons relaxed and the nuclei held, as in the main line of an X-ray photoelectron spectrum (XPS). It counts from the clean face's vacuum level, with the substrate's own lines held where they are on the clean face, as spectra are aligned in practice. A measured spectrum counts from the sample's Fermi level, and so lies several eV lower, so it's the distances between the lines here, the substrate's included, that compare with one. A shift is this line less the other, so that a positive one is a higher binding energy. Its initial-state part is the change in the depth of the shell's Kohn–Sham level without a hole, and its final-state part is the rest, which is negative where the hole is better screened. Satellites, multiplets and vibrations are left out.", "method": "Plane-wave PAW DFT in VASP 6.6.1, in r²SCAN, HSE06 and PBEsol, all on that one structure, with a cutoff of 450 eV, real-space projectors, Gaussian smearing of 0.05 eV, the Γ point, and the Coulomb kernel cut off across the vacuum. The PAW files are H, O and Zr_sv. Each energy is the difference of two self-consistent total energies, with and without the hole (ΔSCF). The hole is spherical and has no spin, and the rest of the core is frozen. The runs have no spin. The electron leaves the slab. Our own classical correction turns the thin slab, with a hole in every cell, into a thick solid with one hole. It treats the hole as a charge in a layered dielectric (after Komsa and Pasquarello, Phys. Rev. Lett. 110, 095505, 2013), whose permittivity is the slab's own answer to a field in r²SCAN. With a hole the bands' fillings are held, with few or no empty bands, so VASP's warnings of too few bands and of their order are expected. The energy is minimised until a step gains under 3 meV, or for at most 16 steps (twice, if those still gain over 30), in PBEsol from the ground state's orbitals, and then in each other functional from the last one's. That aims at the state which grows out of the ground state, though where the hole pulls an empty level down, electrons can drift into it. Charges are Bader's, from critic2, and count the hole's own. They're only a rough guide to a shift, since a hole makes its atom's basin swell, and the border between two atoms of one element moves easily. A bond here is a distance within about 0.4 Å of the sum of two covalent radii.", "scale": "The calculation gives only differences, so each functional is made to match one measured line of each element, which no shift depends on: O 1s at 539.9 eV in H2O gas (as given by Ozaki et al., 2016); Zr 3d5/2 at 178.8 eV from the Fermi level in zirconium (as given by the X-Ray Data Booklet), with HSE06 made to match r²SCAN on ZrCl4 gas instead. ", "known_errors": "Our lab check was on OH, water and small molecules on oxides, half of them on TiO₂. r²SCAN missed 14 measured shifts between two lines of one element in one sample by 0.30 eV on average, or 11% of their mean size (HSE06 by 0.31 eV and PBEsol by 0.29 eV), and by 1.1 at most, and had the right sign in 14 of the 14 of 0.2 eV or more. It missed 4 distances between lines of unlike elements by 0.34 eV on average, or 0.16% (HSE06 by 0.26 eV and PBEsol by 0.53 eV), and by 0.5 at most. That met our own marks. It had no case like this one, with such a species on this sort of substrate, so these values' errors may be larger. A transition metal's own line in a compound is less sure: r²SCAN missed 6 measured shifts of Ti, Cr, Fe and Co between gases by 0.45 eV on average, or 18% (HSE06 by 0.30 eV). The scale of Zr is set in a metallic crystal, and carries over to other materials less well. On such scales r²SCAN's binding energies of gases were off from measurements by -0.1 to +0.1 eV for Sn, -1.2 to -0.3 eV for Ti, -1.1 to -0.3 eV for Cr, +0.3 to +0.4 eV for Fe and +0.2 to +0.9 eV for Co (at most 0.3%), and no other element was tested. A distance between such a line and another element's has that error too, and shifts between like compounds should be surer. On the molecules by which we chose the PAW files, r²SCAN's shifts differed on average from those of all-electron PySCF, whose whole core relaxes, by 0.03 eV for O (2%; 8 molecules; 0.05 eV in the final-state part alone) and 0.05 eV for Zr (2%; 4 molecules; 0.05 eV in the final-state part alone). In tests on a few insulators and semiconductors, a line moved by 0.03 eV on average and 0.16 at most with the holes twice as far apart, at the same coverage (21 holes, in PBEsol); by 0.03 eV on average and 0.10 at most with a thicker slab (9 holes, in PBEsol); by 0.01 eV on average and 0.08 at most with a finer k-mesh (15 holes, in PBEsol); by 0.03 eV on average and 0.13 at most with a cutoff of 600 eV and exact projectors (9 holes, in r²SCAN). Between our thin slabs of one compound, the distance of the substrate's own lines from each other varies by up to about 0.4 eV (0.7 in SrTiO₃). A line also depends on its structure: bonds 0.02 Å shorter moved one molecule's Hf 4f by 0.22 eV.", "substrate": {"about": "Its own lines are of a hole on one atom near the clean slab's middle, which is only 5 Å under its outermost atoms, moved by their initial-state shifts to the mean of that element's atoms there.", "binding_energy_eV": {"Zr 3d5/2": {"r²SCAN": 186.62, "HSE06": 186.68, "PBEsol": 186.25}, "O 1s": {"r²SCAN": 535.02, "HSE06": 535.05, "PBEsol": 535.13}}, "standard_deviation_of_those_atoms'_levels_in_r²SCAN_eV": {"Zr": 0.03, "O": 0.14}, "electronic_permittivity_in_the_slab's_middle_in_r²SCAN": 4.6}, "lines": [{"line": "O 1s", "atom": "O1", "which_is": "O bonded to H and 2 Zr", "atoms_like_it_with_itself": 4, "bond_lengths_ang": {"H": [0.96], "Zr": [2.16, 2.22]}, "height_over_the_clean_face's_outermost_heavy_atom_ang": 0.0, "binding_energy_eV": {"r²SCAN": 536.23, "HSE06": 536.25, "PBEsol": 536.27}, "shifts": [{"from": "the substrate's own line", "eV": {"r²SCAN": 1.21, "HSE06": 1.21, "PBEsol": 1.13}, "initial-state_part_in_r²SCAN_eV": 0.0, "final-state_part_in_r²SCAN_eV": 1.21}], "in_r²SCAN": {"bader_charge_without_and_with_the_hole_e": [-1.3, -0.85], "correction_for_the_hole's_images_already_included_eV": 2.98}}, {"line": "Zr 3d5/2", "atom": "Zr2", "which_is": "Zr bonded to 6 O", "atoms_like_it_with_itself": 4, "bond_lengths_ang": {"O": [1.96, 2.07, 2.09, 2.16, 2.17, 2.22]}, "height_over_the_clean_face's_outermost_heavy_atom_ang": -1.2, "binding_energy_eV": {"r²SCAN": 186.58, "HSE06": 186.63, "PBEsol": 186.23}, "shifts": [{"from": "the substrate's own line", "eV": {"r²SCAN": -0.04, "HSE06": -0.05, "PBEsol": -0.01}, "initial-state_part_in_r²SCAN_eV": -0.3, "final-state_part_in_r²SCAN_eV": 0.26}], "in_r²SCAN": {"bader_charge_without_and_with_the_hole_e": [2.62, 2.68], "correction_for_the_hole's_images_already_included_eV": 2.83}}, {"line": "Zr 3d5/2", "atom": "Zr3", "which_is": "Zr bonded to 7 O", "atoms_like_it_with_itself": 4, "bond_lengths_ang": {"O": "2.02 to 2.29"}, "height_over_the_clean_face's_outermost_heavy_atom_ang": -1.5, "binding_energy_eV": {"r²SCAN": 186.75, "HSE06": 186.81, "PBEsol": 186.38}, "shifts": [{"from": "the substrate's own line", "eV": {"r²SCAN": 0.14, "HSE06": 0.13, "PBEsol": 0.14}, "initial-state_part_in_r²SCAN_eV": -0.05, "final-state_part_in_r²SCAN_eV": 0.19}], "in_r²SCAN": {"bader_charge_without_and_with_the_hole_e": [2.65, 2.71], "correction_for_the_hole's_images_already_included_eV": 2.82}}, {"line": "O 1s", "atom": "O4", "which_is": "O bonded to 2 Zr", "atoms_like_it_with_itself": 4, "bond_lengths_ang": {"Zr": [1.96, 2.02]}, "hydrogen_bonds": ["accepted from O, 2.07 Å from the H"], "height_over_the_clean_face's_outermost_heavy_atom_ang": -0.3, "binding_energy_eV": {"r²SCAN": 534.55, "HSE06": 534.55, "PBEsol": 534.71}, "shifts": [{"from": "the substrate's own line", "eV": {"r²SCAN": -0.47, "HSE06": -0.5, "PBEsol": -0.42}, "initial-state_part_in_r²SCAN_eV": -0.59, "final-state_part_in_r²SCAN_eV": 0.12}], "in_r²SCAN": {"bader_charge_without_and_with_the_hole_e": [-1.24, -0.76], "correction_for_the_hole's_images_already_included_eV": 2.89}}, {"line": "O 1s", "atom": "O5", "which_is": "O bonded to 3 Zr", "atoms_like_it_with_itself": 4, "bond_lengths_ang": {"Zr": [2.06, 2.07, 2.24]}, "height_over_the_clean_face's_outermost_heavy_atom_ang": -1.8, "binding_energy_eV": {"r²SCAN": 534.93, "HSE06": 534.95, "PBEsol": 535.05}, "shifts": [{"from": "the substrate's own line", "eV": {"r²SCAN": -0.09, "HSE06": -0.1, "PBEsol": -0.08}, "initial-state_part_in_r²SCAN_eV": -0.23, "final-state_part_in_r²SCAN_eV": 0.14}], "in_r²SCAN": {"bader_charge_without_and_with_the_hole_e": [-1.32, -0.81], "correction_for_the_hole's_images_already_included_eV": 2.79}}, {"line": "O 1s", "atom": "O6", "which_is": "O bonded to 4 Zr", "atoms_like_it_with_itself": 8, "bond_lengths_ang": {"Zr": [2.09, 2.21, 2.22, 2.27]}, "height_over_the_clean_face's_outermost_heavy_atom_ang": -2.6, "binding_energy_eV": {"r²SCAN": 535.42, "HSE06": 535.49, "PBEsol": 535.54}, "shifts": [{"from": "the substrate's own line", "eV": {"r²SCAN": 0.39, "HSE06": 0.44, "PBEsol": 0.41}, "initial-state_part_in_r²SCAN_eV": 0.25, "final-state_part_in_r²SCAN_eV": 0.14}], "in_r²SCAN": {"bader_charge_without_and_with_the_hole_e": [-1.34, -0.84], "correction_for_the_hole's_images_already_included_eV": 2.75}}, {"line": "O 1s", "atom": "O7", "which_is": "O bonded to H and 2 Zr", "atoms_like_it_with_itself": 4, "bond_lengths_ang": {"H": [0.97], "Zr": [2.17, 2.2]}, "hydrogen_bonds": ["donated to O, 2.07 Å from the H"], "height_over_the_clean_face's_outermost_heavy_atom_ang": -0.7, "binding_energy_eV": {"r²SCAN": 536.41, "HSE06": 536.43, "PBEsol": 536.39}, "shifts": [{"from": "the substrate's own line", "eV": {"r²SCAN": 1.38, "HSE06": 1.38, "PBEsol": 1.26}, "initial-state_part_in_r²SCAN_eV": 0.35, "final-state_part_in_r²SCAN_eV": 1.03}], "in_r²SCAN": {"bader_charge_without_and_with_the_hole_e": [-1.35, -0.83], "correction_for_the_hole's_images_already_included_eV": 2.9}}], "agreement_of_the_functionals": {"shifts_whose_sign_they_agree_on": 5, "shifts_whose_sign_they_disagree_on": 0, "other_shifts_within_0.1_eV_of_zero_in_one_or_more": 2, "their_mean_span": "0.05 eV, or 10% of the shifts' mean size"}, "structure": {"about": "In Å, with z along the outward normal. The atoms with lines are numbered, and the slab's nearest atoms follow.", "cell_ang": [[10.255, 0.0, 0.0], [0.0, 10.464, 0.0], [0.0, 0.0, 22.0]], "atoms": ["O1 0.00 0.00 0.00", "Zr2 0.85 -3.68 -1.23", "Zr3 -1.23 -1.11 -1.47", "O4 -5.61 2.66 -0.30", "O5 -3.00 3.10 -1.76", "O6 -4.87 0.08 -2.58", "O7 -2.45 0.53 -0.66", "H 0.54 -0.65 0.46", "H -1.83 1.10 -0.16", "Zr -4.28 1.56 -1.23", "O -0.48 -2.58 -0.30", "Zr -6.36 4.12 -1.47", "O -3.00 -2.13 -1.76", "Zr -1.23 4.12 -1.47", "O 2.12 -2.13 -1.76", "H -6.96 1.10 -0.16", "O 0.26 -5.15 -2.58", "Zr 0.85 1.56 -1.23", "O 0.00 -5.23 0.00", "O 2.68 -4.70 -0.66", "O 0.26 0.08 -2.58", "Zr -6.36 -1.11 -1.47", "Zr -5.99 1.10 -4.21", "O -0.19 -2.60 -2.86", "Zr -3.73 3.76 -3.77", "O -2.08 -0.34 -3.39", "Zr -3.73 -1.47 -3.77", "H -4.58 4.59 0.46", "O -7.21 -0.34 -3.39", "O -5.31 2.63 -2.86", "O -5.13 0.00 0.00"]}, "run_times": ["the ground state of a slab in VASP, in PBEsol and then r²SCAN and then HSE06, with its answer to a field (120 atoms): 1,594 s on 16 vCPUs (AMD EPYC).", "a core hole of a slab in VASP, in PBEsol and then r²SCAN and then HSE06, 9 runs (120 atoms): 873 to 1,899 s each on 16 vCPUs (AMD EPYC, Intel Xeon)."]}